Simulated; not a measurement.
{"material": "amorphous SiZnO₃ on 4H-SiC", "family": "amorphous insulators on GaN and silicon carbide", "design": {"channel": "4H-SiC", "host": "Si", "guest": "Zn", "share": 0.5, "nitrogen": 0}, "what": "one cell of amorphous SiZnO₃", "formula": "Zn25O75Si25", "method": "Quenched from the melt with the learned potential PET-MAD, which also gave the vibrations, and relaxed with its cell in r²SCAN (our DFT code). The gap with vibrations is from one snapshot, so its difference from the gap at rest is noisy. A gap is at Γ. It passes over one filled level for every 20 anions, and up to as many empty ones that are spread over fewer than ten atoms. The optical permittivity is from r²SCAN in VASP.", "check_against_measurements": {"summary": "Barriers for holes were compared with 18 photoemission values from three groups, mostly of simple oxides on GaN. A change of insulator within one group's values was 0.63 eV off, against 1.03 eV for predicting no change, but among the metal oxides alone it was hardly better than predicting no change. Barriers for electrons failed the same check (1.6 eV off, no better than no change), and oxynitrides, the interface's own dipole and the other properties are unchecked.", "properties": {"barrier for holes": {"bar": "missed, with an error in a change of 0.63 eV, where 0.5 was allowed and predicting no change gives 1.03", "least_change_taken_as_resolved": "0.65 eV"}}, "failed": {"barrier for electrons": "an error in a change of 1.63 eV, against a bar of 0.50 and 1.60 for predicting no change"}}, "known_limit": "Against 12 measured cases on GaN and SiC, ten of this method's conduction edges were within about 0.8 eV, as often high as low. MgO's was about 3 eV too low, and that of an oxide of Al and Ti 1.5 eV too high. So a change in the barrier for electrons between insulators was no better than predicting none.", "caveats": ["By our own rule, a cell is partly crystallised if its cations' strongest Bragg peak is over half a perfect crystal's. Glassy ones have 0.15 to 0.4 of it, and some lie between.", "The hybrid's gaps of these glasses can miss those of real films by about 2 eV either way. Silica's is 9.9 eV against a measured 8.9 (Afanas'ev and Stesmans, 2000), and MgO's barriers on GaN are 2.3 eV for holes and 0.1 for electrons, against a measured 1.2 and 2.8 (Supardan and colleagues, 2019)."], "quench_ps": 13.8, "partly_crystallised": false, "density_g_cm3": 3.468, "optical_permittivity_zz": 2.651, "gap_ev": {"r2scan": 3.32, "hse06": 4.59, "dielectric_dependent_pbe0": 6.65, "dielectric_dependent_pbe0_with_vibrations": 6.326}, "cations": {"Si": {"anions_around": 4.0, "median_bond_angstrom": 1.626}, "Zn": {"anions_around": 3.84, "median_bond_angstrom": 1.969}}, "largest_force_left_ev_angstrom": 0.056, "structure_from_learned_potential": {"lattice_angstrom": [[11.961, 0.0, 0.0], [0.0, 11.961, 0.0], [0.0, 0.0, 11.961]], "sites_fractional": [["O", 0.8048, 0.83, 0.1491], ["O", 0.6236, 0.6993, 0.4748], ["Zn", 0.3681, 0.7609, 0.7371], ["O", 0.1013, 0.4946, 0.5464], ["Zn", 0.5704, 0.2916, 0.3324], ["O", 0.0089, 0.6883, 0.2722], ["O", 0.3059, 0.2167, 0.2433], ["Si", 0.5551, 0.9363, 0.6555], ["Si", 0.6303, 0.0953, 0.0928], ["O", 0.9132, 0.4845, 0.4449], ["O", 0.4646, 0.8328, 0.6385], ["O", 0.4934, 0.6564, 0.8396], ["Zn", 0.6316, 0.6277, 0.9168], ["Si", 0.9672, 0.7481, 0.3809], ["O", 0.6941, 0.487, 0.4298], ["Si", 0.5056, 0.9417, 0.0788], ["O", 0.8273, 0.765, 0.3708], ["Zn", 0.632, 0.5332, 0.1986], ["O", 0.5642, 0.9809, 0.7829], ["Si", 0.1551, 0.7617, 0.8611], ["O", 0.865, 0.056, 0.3598], ["O", 0.3536, 0.4886, 0.9036], ["O", 0.548, 0.2778, 0.6329], ["Si", 0.7421, 0.7925, 0.2632], ["O", 0.6674, 0.3082, 0.8195], ["O", 0.025, 0.9916, 0.2108], ["Si", 0.9799, 0.5518, 0.5406], ["O", 0.935, 0.3317, 0.9584], ["O", 0.3951, 0.8049, 0.388], ["O", 0.4168, 0.9765, 0.9821], ["O", 0.8416, 0.6392, 0.0564], ["Si", 0.5431, 0.3186, 0.7631], ["Zn", 0.4467, 0.3739, 0.5494], ["O", 0.2225, 0.96, 0.5484], ["O", 0.6006, 0.1772, 0.9918], ["O", 0.0356, 0.708, 0.8245], ["Si", 0.2054, 0.0402, 0.438], ["Zn", 0.9417, 0.0454, 0.805], ["O", 0.4254, 0.6507, 0.2457], ["O", 0.2956, 0.4114, 0.5901], ["Si", 0.8089, 0.7672, 0.0267], ["O", 0.7922, 0.0384, 0.8565], ["Zn", 0.7977, 0.3988, 0.9072], ["Zn", 0.1722, 0.9057, 0.2235], ["O", 0.6679, 0.8925, 0.3221], ["O", 0.3475, 0.6027, 0.6991], ["Zn", 0.3351, 0.5718, 0.5423], ["O", 0.3556, 0.6736, 0.0386], ["Zn", 0.0463, 0.0923, 0.0832], ["O", 0.22, 0.8287, 0.7602], ["Si", 0.866, 0.5248, 0.1257], ["O", 0.681, 0.9138, 0.6107], ["Si", 0.4261, 0.5492, 0.7951], ["Zn", 0.5408, 0.7595, 0.3503], ["O", 0.508, 0.4497, 0.7566], ["O", 0.8182, 0.3291, 0.3219], ["O", 0.2181, 0.0484, 0.1076], ["O", 0.6038, 0.3797, 0.2129], ["O", 0.2022, 0.5201, 0.0748], ["O", 0.8112, 0.5361, 0.2527], ["O", 0.2096, 0.3502, 0.4008], ["Zn", 0.1167, 0.6158, 0.1845], ["Si", 0.8006, 0.5935, 0.7195], ["O", 0.4903, 0.0216, 0.567], ["O", 0.975, 0.2688, 0.7585], ["O", 0.6981, 0.5779, 0.6329], ["Si", 0.9296, 0.7897, 0.8114], ["Zn", 0.8313, 0.206, 0.4288], ["O", 0.0062, 0.8777, 0.3963], ["O", 0.4298, 0.296, 0.4066], ["O", 0.0258, 0.1296, 0.9266], ["Zn", 0.565, 0.1524, 0.5348], ["Zn", 0.1181, 0.9396, 0.668], ["O", 0.996, 0.4976, 0.1341], ["Si", 0.8105, 0.4567, 0.3651], ["Si", 0.1774, 0.3815, 0.5316], ["Si", 0.2791, 0.5784, 0.982], ["O", 0.5591, 0.6023, 0.0689], ["O", 0.5185, 0.05, 0.1658], ["O", 0.9128, 0.5432, 0.6594], ["O", 0.8279, 0.7256, 0.7465], ["Zn", 0.707, 0.0486, 0.3163], ["O", 0.653, 0.6937, 0.2466], ["O", 0.502, 0.5241, 0.5234], ["Si", 0.9874, 0.0035, 0.3426], ["Zn", 0.6832, 0.9186, 0.8718], ["O", 0.2567, 0.9747, 0.3351], ["Si", 0.3198, 0.7095, 0.3229], ["Zn", 0.3744, 0.9059, 0.5142], ["O", 0.4397, 0.256, 0.8272], ["O", 0.8963, 0.8252, 0.9407], ["O", 0.0756, 0.0785, 0.4151], ["Zn", 0.0867, 0.3883, 0.0577], ["O", 0.6561, 0.1751, 0.4077], ["O", 0.6941, 0.7728, 0.9543], ["O", 0.1238, 0.2408, 0.1219], ["O", 0.1137, 0.278, 0.5877], ["O", 0.8961, 0.2218, 0.5653], ["O", 0.2198, 0.646, 0.8838], ["O", 0.4889, 0.8187, 0.1251], ["O", 0.0432, 0.086, 0.6772], ["Si", 0.024, 0.2622, 0.8842], ["Si", 0.6272, 0.5717, 0.517], ["Si", 0.463, 0.6833, 0.1174], ["O", 0.727, 0.1405, 0.1724], ["Zn", 0.7433, 0.3071, 0.1717], ["O", 0.2796, 0.1524, 0.4577], ["O", 0.9859, 0.6827, 0.4999], ["O", 0.6356, 0.9672, 0.0339], ["O", 0.3292, 0.2198, 0.0226], ["O", 0.2708, 0.6223, 0.4101], ["O", 0.1423, 0.3288, 0.9004], ["O", 0.2276, 0.7514, 0.231], ["Si", 0.0064, 0.2106, 0.6373], ["Si", 0.3038, 0.2549, 0.3726], ["O", 0.7592, 0.5402, 0.8381], ["O", 0.9753, 0.8965, 0.7452], ["Si", 0.2478, 0.1837, 0.1251], ["Zn", 0.7073, 0.1622, 0.8552], ["Zn", 0.7241, 0.8239, 0.4971], ["Zn", 0.4483, 0.1397, 0.9411], ["Zn", 0.2634, 0.941, 0.9958], ["Zn", 0.301, 0.322, 0.8947], ["O", 0.1508, 0.8422, 0.9697], ["O", 0.7807, 0.4325, 0.0712]]}, "structure_after_r2scan": {"lattice_angstrom": [[11.971, 0.007, 0.043], [0.007, 11.908, 0.054], [0.043, 0.054, 11.879]], "sites_fractional": [["O", 0.809, 0.836, 0.1417], ["O", 0.6281, 0.6975, 0.4665], ["Zn", 0.3741, 0.765, 0.743], ["O", 0.1024, 0.4975, 0.5423], ["Zn", 0.5768, 0.2949, 0.3335], ["O", 0.0123, 0.6871, 0.2739], ["O", 0.3114, 0.2111, 0.2467], ["Si", 0.5551, 0.9327, 0.6494], ["Si", 0.6265, 0.0956, 0.0924], ["O", 0.9107, 0.4775, 0.45], ["O", 0.4668, 0.8276, 0.6324], ["O", 0.4891, 0.6596, 0.8372], ["Zn", 0.6295, 0.6313, 0.9118], ["Si", 0.9668, 0.7481, 0.3811], ["O", 0.6923, 0.4825, 0.4268], ["Si", 0.5026, 0.9418, 0.0753], ["O", 0.829, 0.7691, 0.3646], ["Zn", 0.6378, 0.5323, 0.1872], ["O", 0.5615, 0.9757, 0.778], ["Si", 0.1505, 0.7576, 0.8654], ["O", 0.8663, 0.0555, 0.364], ["O", 0.3501, 0.4897, 0.9067], ["O", 0.5457, 0.279, 0.6345], ["Si", 0.7447, 0.7955, 0.2555], ["O", 0.6621, 0.313, 0.8211], ["O", 0.0271, 0.991, 0.2156], ["Si", 0.9782, 0.5489, 0.5416], ["O", 0.9123, 0.3125, 0.9617], ["O", 0.4001, 0.8034, 0.3824], ["O", 0.4138, 0.9756, 0.9778], ["O", 0.851, 0.6444, 0.0543], ["Si", 0.5384, 0.3214, 0.7643], ["Zn", 0.4458, 0.3767, 0.5497], ["O", 0.2255, 0.9584, 0.5543], ["O", 0.5978, 0.179, 0.9909], ["O", 0.0341, 0.7113, 0.8128], ["Si", 0.2061, 0.0408, 0.4448], ["Zn", 0.9425, 0.0461, 0.8046], ["O", 0.4251, 0.6464, 0.2414], ["O", 0.2949, 0.4134, 0.591], ["Si", 0.8118, 0.7703, 0.0207], ["O", 0.7918, 0.0425, 0.8538], ["Zn", 0.7919, 0.4012, 0.9072], ["Zn", 0.1777, 0.909, 0.2268], ["O", 0.6674, 0.8936, 0.3141], ["O", 0.3382, 0.6055, 0.7039], ["Zn", 0.3337, 0.5768, 0.5458], ["O", 0.3539, 0.6781, 0.0329], ["Zn", 0.0457, 0.089, 0.0864], ["O", 0.2249, 0.8254, 0.7699], ["Si", 0.8709, 0.5286, 0.1248], ["O", 0.682, 0.9126, 0.6053], ["Si", 0.4205, 0.5511, 0.7963], ["Zn", 0.5455, 0.7594, 0.3416], ["O", 0.5035, 0.4532, 0.7559], ["O", 0.8204, 0.3269, 0.3205], ["O", 0.2215, 0.042, 0.1105], ["O", 0.6069, 0.3794, 0.2093], ["O", 0.2154, 0.5143, 0.0937], ["O", 0.8193, 0.5382, 0.2544], ["O", 0.2165, 0.3526, 0.3983], ["Zn", 0.1234, 0.6169, 0.1903], ["Si", 0.7996, 0.5933, 0.7165], ["O", 0.4899, 0.0188, 0.5608], ["O", 0.9814, 0.2743, 0.7615], ["O", 0.6993, 0.5764, 0.6285], ["Si", 0.9277, 0.792, 0.8003], ["Zn", 0.8312, 0.2062, 0.4351], ["O", 0.0082, 0.8762, 0.4013], ["O", 0.4353, 0.2897, 0.4104], ["O", 0.0279, 0.1268, 0.9299], ["Zn", 0.5566, 0.1555, 0.5328], ["Zn", 0.1207, 0.9393, 0.673], ["O", 0.0001, 0.4968, 0.1294], ["Si", 0.8115, 0.4547, 0.3645], ["Si", 0.1791, 0.3843, 0.5288], ["Si", 0.277, 0.5762, 0.9899], ["O", 0.5561, 0.6014, 0.0625], ["O", 0.513, 0.0495, 0.1631], ["O", 0.9132, 0.5394, 0.6626], ["O", 0.8259, 0.7268, 0.7379], ["Zn", 0.709, 0.0497, 0.3191], ["O", 0.6589, 0.6943, 0.2354], ["O", 0.501, 0.527, 0.5234], ["Si", 0.9888, 0.0029, 0.3478], ["Zn", 0.6831, 0.922, 0.8675], ["O", 0.2603, 0.9757, 0.342], ["Si", 0.3232, 0.7085, 0.3204], ["Zn", 0.3756, 0.9044, 0.5072], ["O", 0.4329, 0.2597, 0.8282], ["O", 0.896, 0.8289, 0.9301], ["O", 0.0766, 0.0775, 0.4204], ["Zn", 0.0996, 0.3853, 0.0745], ["O", 0.659, 0.176, 0.4111], ["O", 0.6955, 0.7739, 0.9511], ["O", 0.125, 0.234, 0.1337], ["O", 0.1121, 0.281, 0.5827], ["O", 0.8968, 0.2152, 0.5727], ["O", 0.1976, 0.6355, 0.9009], ["O", 0.4875, 0.818, 0.1232], ["O", 0.0538, 0.0908, 0.6849], ["Si", 0.0164, 0.2612, 0.892], ["Si", 0.6274, 0.5705, 0.5131], ["Si", 0.4612, 0.6828, 0.1128], ["O", 0.724, 0.1395, 0.1714], ["Zn", 0.7473, 0.3065, 0.168], ["O", 0.2788, 0.1539, 0.4645], ["O", 0.9784, 0.6803, 0.5007], ["O", 0.633, 0.9681, 0.0314], ["O", 0.3254, 0.218, 0.0243], ["O", 0.272, 0.623, 0.41], ["O", 0.1318, 0.3331, 0.9162], ["O", 0.2309, 0.7536, 0.2299], ["Si", 0.0098, 0.2125, 0.6412], ["Si", 0.3083, 0.253, 0.3753], ["O", 0.7561, 0.5431, 0.837], ["O", 0.9708, 0.9, 0.7323], ["Si", 0.2493, 0.1773, 0.1307], ["Zn", 0.7097, 0.1685, 0.8567], ["Zn", 0.7269, 0.8217, 0.4933], ["Zn", 0.4456, 0.1409, 0.9405], ["Zn", 0.2608, 0.9361, 0.9914], ["Zn", 0.2929, 0.3231, 0.8994], ["O", 0.1429, 0.841, 0.9723], ["O", 0.7787, 0.442, 0.0725]]}, "run_times": ["r²SCAN and HSE06 on the channel's crystal in our DFT code (8 atoms): 8 s on 16 vCPUs (Intel Xeon).", "melt, quench and vibrations of the glass with PET-MAD, 6 runs (125 atoms): 3,108 to 3,259 s each on 4 vCPUs (AMD EPYC).", "r²SCAN relaxation of the glass in our DFT code, 6 runs (125 atoms): 172 to 608 s each on 16 vCPUs (AMD EPYC, Intel Xeon).", "levels of the glass in our DFT code, once with HSE06 and twice with dielectric-dependent PBE0, 6 runs (125 atoms): 510 to 662 s each on 16 vCPUs (AMD EPYC, Intel Xeon).", "melt and quench of the insulator on the channel with PET-MAD, 10 runs (295 atoms): 763 to 2,133 s each on 16 vCPUs (AMD EPYC, Intel Xeon).", "r²SCAN relaxation of the stack in our DFT code, 10 runs (391 atoms): 216 to 434 s each on 16 vCPUs (Intel Xeon)."]}